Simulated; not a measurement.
{"formula": "Hg3GaI", "space_group": "P1", "property": "relaxed structure and formation energy", "method": {"name": "r²SCAN+rVV10", "program": "our DFT code"}, "notes": ["DFT took every step of the relaxation. No distortion of lower symmetry was looked for, except any that an order of spins or orbitals brings, so the crystal may be unstable against one.", "The values with spin–orbit coupling rest on a further run, with no atom moved. All the others leave it out. In our tests on six compounds, our DFT code and VASP differed by 0.01 eV per atom on average in the coupling's effect on the formation energy.", "The hull is built from a list of measured and predicted phases of these elements, in the same method. Most of those were relaxed by a learned potential and then loosely by DFT, which in a few left the potential's cell as it was.", "The states at the Fermi level are averaged over about 0.1 eV.", "A label such as Hg1 counts that element's sites, in the structure's order.", "The formation energy is relative to solid Hg, α-Ga and solid I₂.", "Our list of phases has no other structure of this formula, so none was compared."], "caution": "Some of these results are doubtful; see the notes after them.", "structure": {"cell": {"a": 7.179, "b": 6.628, "c": 6.697, "alpha": 113.87, "beta": 98.11, "gamma": 98.25}, "sites": [["Hg", "1a", 0, 0, 0], ["Hg", "1a", -0.0228, 0.7166, 0.5339], ["Hg", "1a", 0.2145, 0.1126, 0.4774], ["Hg", "1a", 0.433, 1.1242, 1.1082], ["Hg", "1a", 0.6544, 0.7104, 1.0777], ["Hg", "1a", 0.8113, 1.1982, 0.4735], ["Ga", "1a", 0.556, 1.1408, 0.7264], ["Ga", "1a", 0.8403, 0.3792, 0.1087], ["I", "1a", 0.1599, 0.5369, 0.9711], ["I", "1a", 0.4894, 0.6708, 0.56]], "relaxed_in": "r²SCAN+rVV10", "before_relaxation": {"source": "a calculated one from the Alexandria database", "space_group": "P1", "cell": {"a": 7.335, "b": 7.382, "c": 7.417, "alpha": 119.31, "beta": 104.87, "gamma": 95.59}, "sites": [["Hg", "1a", 0, 0, 0], ["Hg", "1a", 0.0013, 0.6713, 0.5074], ["Hg", "1a", 0.2481, 0.003, 0.4207], ["Hg", "1a", 0.4092, 0.9437, 0.9512], ["Hg", "1a", 0.4899, 0.4982, 0.9076], ["Hg", "1a", 0.7818, 0.9897, 0.3408], ["Ga", "1a", 0.6105, 0.941, 0.6281], ["Ga", "1a", 0.7829, 0.3311, 0.0607], ["I", "1a", 0.0138, 0.4588, 0.8628], ["I", "1a", 0.461, 0.4965, 0.4105]]}}, "values": {"formation_energy_eV_per_atom": -0.08, "energy_above_hull_meV_per_atom": 70, "cohesive_energy_eV_per_atom": 1.42, "band_gap_eV": 0.0, "states_at_fermi_level_per_eV_per_atom": 0.18, "unenhanced_sommerfeld_coefficient_mJ_per_K2_per_mol_of_atoms": 0.43, "density_g_per_cm3": 9.43, "volume_Å3_per_atom": 28.13, "magnetic_order": "none", "formation_energy_with_spin_orbit_eV_per_atom": -0.065, "band_gap_with_spin_orbit_eV": 0.0, "states_at_fermi_level_with_spin_orbit_per_eV_per_atom": 0.2, "dimensions_of_bonding": 3, "is_polar": true, "nearest_neighbours_Å": {"Hg–Ga": 2.7, "Ga–I": 2.79}, "neighbours": {"Hg1": "1 Ga at 2.78 Å, 5 Hg at 2.88 to 3.46 Å and 1 I at 3.37 Å [1 more I at 3.67 Å]", "Hg2": "1 Ga at 2.74 Å, 3 Hg (1 at 2.88, 1 at 3.10 and 1 at 3.31 Å) and 1 I at 3.51 Å [2 more I at 3.72 to 3.73 Å]", "Hg3": "1 Ga at 2.70 Å, 4 Hg at 3.03 to 3.13 Å and 1 I at 3.49 Å [1 more I at 3.72 Å]", "Hg4": "2 Ga at 2.86 and 3.16 Å, 4 Hg at 3.00 to 3.31 Å and 1 I at 3.58 Å [2 more I at 3.77 to 3.81 Å]", "Hg5": "1 Ga at 2.79 Å, 3 Hg (2 at 3.15 and 1 at 3.31 Å) and 2 I at 3.39 and 3.45 Å [1 more I at 3.69 Å]", "Hg6": "2 Ga at 2.75 and 3.15 Å, 5 Hg at 3.03 to 3.46 Å and 1 I at 3.52 Å [1 more I at 4.06 Å]", "Ga1": "3 Hg (1 at 2.70, 1 at 2.75 and 1 at 2.86 Å), 1 Ga at 2.75 Å and 1 I at 2.79 Å", "Ga2": "5 Hg (3 at 2.74 to 2.79 and 2 at 3.15 to 3.16 Å), 1 Ga at 2.75 Å and 1 I at 2.81 Å", "I1": "1 Ga at 2.81 Å and 4 Hg at 3.37 to 3.52 Å", "I2": "1 Ga at 2.79 Å and 7 Hg at 3.39 to 3.81 Å"}, "lowest_mixture_of_other_formulas": [{"formula": "Hg", "share_of_atoms": 0.6}, {"formula": "GaI2", "space_group": "C2/m", "share_of_atoms": 0.3, "formation_energy_eV_per_atom": -0.499, "structure_is_by_analogy": true}, {"formula": "Ga", "share_of_atoms": 0.1}], "energy_above_that_mixture_meV_per_atom": 70}, "notes_on_the_results": {"notes": ["The crystal's relaxation moved far from the starting structure.", "Started from a learned potential's guess instead, DFT relaxes the crystal into another form, which isn't clearly lower.", "The GaI₂ in the mixture lies 15 meV per atom below a measured form, which is in space group R3c (COD 1537330).", "No lower state came from starting with parallel spins.", "Its electrons could fill whole bands, but these overlap the next by at least 0.77 eV."], "on_the_method": {"known_error": "On compounds with a large volume per atom in our tests, it missed measured formation enthalpies by 0.06 eV per atom and volumes by 1.7% on average. Its competing phases and elements may have used any of our builds. Put on one zero, their energies agreed within 0.13 meV per atom in nine of ten, but about one magnetic run in fifty ended in another state."}}, "run_times": {"relaxation_and_ground_state": ["The learned potential PET-MAD, first guess at the structure, which DFT may not use (10 atoms): 11 s on 4 vCPUs (AMD EPYC).", "Our DFT code, r²SCAN+rVV10 single point, 9 runs (10 atoms): from 9 s (150 k-points, light settings) to 43 s (392 k-points) on 16 vCPUs, summing to 4.5 min.", "Our DFT code, r²SCAN+rVV10 single point (10 atoms, 3×3×3 k-mesh, spin-polarised): 49 s on 4 vCPUs (Intel Xeon).", "Our DFT code, r²SCAN+rVV10 relaxation, 4 runs (10 atoms): from 41 s (3×3×3 k-mesh, 18 steps) to 2.1 min (150 k-points, 14 steps) on 16 vCPUs (Intel Xeon), summing to 4.9 min.", "Our DFT code, r²SCAN+rVV10 single point with band energies, 3 runs (10 atoms, 180 k-points): from 33 s (bands at 60 k-points) to 89 s (bands at 454 k-points) on 16 vCPUs (Intel Xeon), summing to 3.2 min.", "Our DFT code, r²SCAN+rVV10 single point with density of states (10 atoms, 64 k-points, 512-point k-mesh for the density of states): 27 s on 16 vCPUs (Intel Xeon).", "Our DFT code, r²SCAN+rVV10+SOC single point with density of states (10 atoms, 64 k-points, 512-point k-mesh for the density of states): 2.6 min on 16 vCPUs (Intel Xeon).", "Together these used 4.2 vCPU-hours."]}}